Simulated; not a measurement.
{"subject": "A step of wet etching: the Si–O bond of SiF₂–O in the ring SiF₂O(SiH₂O)₂, attacked in water by H₃O⁺ (hydrolysis), with 3 further water molecules", "context": "The cluster is a free molecule that stands for one site of strained SiO₂, with no lattice to hold it. The etchant is met in acid baths. Clusters and etchants are crossed systematically, so this needn't be a workable etch, and one step's rate isn't a film's etch rate.", "cluster_smiles": "F[Si:1]1(F)O[SiH2]O[SiH2][O:2]1", "etchant_smiles": "[OH3+:3]", "numbered_atoms": "1 is the centre, 2 leaves it, and 3 or an atom like it attacks. Protons on N, O, S and halogens are free to move, so the names are of the starting forms.", "total_charge": 1, "method": {"search": "A learned potential (OrbMol-v2), with a correction for the solvent that we fitted to DFT, searched at random for the complexes, intermediates and saddles, with protons passing directly or by way of the other molecules. It kept only paths on which the named etchant breaks the named bond, though a water may bind the centre too, and which leave the cluster's other bonds whole. So an attack by another of the molecules, on another bond or on a capping group may be faster. Most of that search ran on a quicker network that we taught to copy the potential, which then refined the lowest. All structures are closed shells, so no path by way of radicals, or of the solid's own electrons and holes, was searched.", "structures_and_vibrations": "B3LYP-D4 in PySCF, in a C-PCM continuum of water with SMD's radii (but at least 2 Å for metals), then converged the lowest candidates, followed each saddle downhill to both its ends by relaxations in short steps, and gave the vibrations, by differences of its forces. Its basis is def2-SVP on H to F, and def2-TZVP on heavier atoms without the main groups' f functions, with diffuse functions on N, chalcogens and halogens. Every structure, vibration and energy here is from DFT or beyond. ", "energies": "Final energies are single points by PySCF, in the def2-TZVPD basis with density fitting, in SMD's continuum of water at 25 °C, with SMD18's radii for Br and I and at least 2 Å for each metal. Elements past Kr have def2's scalar-relativistic core potentials, and there is no other relativity, no spin–orbit coupling and no counterpoise correction. The second continuum is C-PCM, with 1.2 times the van der Waals radii (1.32 Å for H, and at least 2.4 Å for metals) and no surface tensions. The values in a vacuum are on the same structures. There most ions with two or more negative charges don't bind their last electrons, which only the basis holds in. CCSD(T) is a composite estimate of its basis limit in a vacuum, with ωB97M-V's solvation energy added: Hartree–Fock in quadruple zeta, MP2's correlation extrapolated from triple and quadruple zeta (both by PySCF), and Psi4's DLPNO-CCSD(T) less its local MP2 in triple zeta, with its normal cut-offs, but for a tight one on pairs and looser ones on triples. The bases are jun-cc-pV(n+d)Z for H, B to F and Al to Cl, cc-pwCVnZ for the d block, and aug-cc-pwCVnZ less its highest diffuse shell for the heavier p block, with core potentials from Cu on. The d block's outer cores and the heavier p block's d shells are correlated, and other cores are frozen. On 14 small reactions of ours, the local approximation was 0.014 eV (0.6% of their mean size) from canonical CCSD(T) on average, and at most 0.04 eV (3%), and bound every complex a little too weakly.", "charges_and_bond_orders": "Charges, Wiberg's bond orders (both in intrinsic atomic orbitals) and frontier levels are ωB97M-V's in SMD. Atoms are numbered by their lines in that point's own structure, and angles are in degrees.", "free_energies": "A free energy adds to each method's energy the zero-point and thermal terms of a rigid rotor and harmonic oscillator, with Grimme's free-rotor entropy for soft modes, at 1 mol/L. Each state is the lowest arrangement that was found for it, with no symmetry number or entropy of conformers, so values are for one bond. Changes of conformer and of hydrogen bonds, the moves of protons away from an intermediate's centre or within the reactants' and products' complexes, and a metal's uptake of water are all taken to be fast.", "barriers_and_rates": "The barrier is the largest rise in free energy along the path, from the separate reactants, their complex, or any intermediate that is reached before that rise's top. B3LYP-D4, with estimated thermal terms, judges which minima off the path are so reached. But where such a minimum seemed deep enough to raise the barrier, and its way in lay within about 30 kJ/mol of that top, ωB97M-V at 25 °C settles it for all methods. Every method's barrier is along the path that is lowest by ωB97M-V, which needn't be its own lowest. Rates are Eyring's, with no tunnelling or recrossing. The continuum is that of pure water at 25 °C at every temperature, which is a rough stand-in for a hot or concentrated bath, and its own entropy is counted in the energy. Bringing molecules together costs a gas's entropy here, so a barrier from the separate reactants probably grows too fast with temperature, by roughly 15 kJ/mol in 100 K, and these rates give no reliable activation energy."}, "known_errors": "These calculations missed their check against measurements, in every method. On 31 measured rates of molecules in water, ωB97M-V's barriers are 13 kJ/mol (17%) off on average, which is over a hundredfold in rate. It orders 49 of 53 clearly different pairs of molecules' rates rightly, but its differences are about as far off as the measured ones are large. Against 19 etch rates of Si, Ge and their compounds, each taken as one site's barrier, it's 27 kJ/mol (30%) off, and orders only 16 of 21 clear pairs rightly, so it doesn't predict selectivities. Its 22 activation energies are 30 kJ/mol (51%) too low on average. No molecule tested an oxidation, fluoride's attack on Si, or any bond of Si or Ge but Si–O, and nothing tested HfO₂, ZrO₂, a low-k film or any III–V compound but AlN. For Si–O bonds, ωB97M-V's barriers are 13 kJ/mol (19%) too high on average for four methylsiloxanes with H₃O⁺ and OH⁻, but 30 (30%) too low against six etch rates of silica. H₃O⁺ has to stay beside the bond, and one of its own few waters attacks, so its barrier is probably higher than in a bath. Water's own path also runs in such a bath, so a barrier above water's doesn't mean that this etchant slows the step. In our own tests, three new searches in place of the one, with an earlier and less thorough way of following them up, moved 102 barriers by 4 kJ/mol (6%) on average, 13 of them by over 10, and by at most 26. Converging and vibrating the structures again in a triple-zeta basis on every atom moved 21 smaller cases' barriers by 1.2 kJ/mol (1.4%) on average, and by at most 4. The forces leave out the grid's response. Adding it, on a finer grid, moved 34 structures' free energies by 0.3 kJ/mol on average (0.4% of a typical barrier), and by at most 3.", "separate_reactants": {"about": "The zero of every level is the cluster alone at 1 mol/L, and the etchant together with its waters at 1 mol/L, each in the continuum.", "cluster": {"centre": "Si2", "centre's_charge": 2.08, "centre's_neighbours": [{"atoms": "Si2–O8", "group": "O(Si), which leaves", "length_ang": 1.611, "bond_order": 0.76, "charge": -1.02, "hydrogen_bonds_accepted": 0}, {"atoms": "Si2–F1", "group": "F", "length_ang": 1.589, "bond_order": 0.66, "charge": -0.57, "hydrogen_bonds_accepted": 0, "angle_from_the_leaving_atom": 111}, {"atoms": "Si2–F3", "group": "F", "length_ang": 1.589, "bond_order": 0.66, "charge": -0.57, "hydrogen_bonds_accepted": 0, "angle_from_the_leaving_atom": 111}, {"atoms": "Si2–O4", "group": "O(Si)", "length_ang": 1.611, "bond_order": 0.76, "charge": -1.02, "hydrogen_bonds_accepted": 0, "angle_from_the_leaving_atom": 110}], "highest_filled_eV": -11.112, "lowest_empty_eV": 0.717}, "etchant_with_its_waters": {"molecules": "H₃O⁺ + 3 H₂O", "highest_filled_eV": -12.24, "imaginary_modes_counted_as_real_per_cm": ["30i"]}}, "mechanism": "associative: the centre takes a new group, and the bond breaks afterwards", "lowest_path_found": [{"point": "the reactants' complex", "molecules": "Si₃H₄O₃F₂ + H₃O⁺ + 3 H₂O", "energy_without_thermal_terms_by_ωB97M-V_kJ_per_mol": -27.4, "centre": "Si2", "centre's_charge": 2.06, "centre's_neighbours": [{"atoms": "Si2–O8", "group": "O(Si), which leaves", "length_ang": 1.608, "bond_order": 0.77, "charge": -1.01, "hydrogen_bonds_accepted": 0}, {"atoms": "Si2–F1", "group": "F", "length_ang": 1.587, "bond_order": 0.66, "charge": -0.56, "hydrogen_bonds_accepted": 0, "angle_from_the_leaving_atom": 112}, {"atoms": "Si2–F3", "group": "F", "length_ang": 1.59, "bond_order": 0.66, "charge": -0.56, "hydrogen_bonds_accepted": 0, "angle_from_the_leaving_atom": 110}, {"atoms": "Si2–O4", "group": "O(Si)", "length_ang": 1.617, "bond_order": 0.74, "charge": -1.01, "hydrogen_bonds_accepted": 1, "angle_from_the_leaving_atom": 110}], "imaginary_modes_counted_as_real_per_cm": ["57i"]}, {"point": "saddle 1", "what": "Between the two ends of its descents, Si2–O10 forms.", "unstable_mode_per_cm": "127i", "that_mode_mostly_changes": ["Si2–O10"], "free_energy_at_25_C_kJ_per_mol": {"ωB97M-V": 67.9, "PBE0-D3(BJ)": 73.4, "r²SCAN-D4": 67.1, "LC-ωPBE-D3(BJ)": 71.8, "ωB97M-V in C-PCM": 79.6}, "energy_without_thermal_terms_by_ωB97M-V_kJ_per_mol": -2.8, "note": "By ωB97M-V, with the thermal terms, it lies under a neighbouring minimum, and so is no barrier from that side.", "centre": "Si2", "centre's_charge": 2.0, "centre's_neighbours": [{"atoms": "Si2–O8", "group": "O(Si), which leaves", "length_ang": 1.624, "bond_order": 0.73, "charge": -1.01, "hydrogen_bonds_accepted": 0}, {"atoms": "Si2–F1", "group": "F", "length_ang": 1.604, "bond_order": 0.63, "charge": -0.57, "hydrogen_bonds_accepted": 0, "angle_from_the_leaving_atom": 119}, {"atoms": "Si2–F3", "group": "F", "length_ang": 1.604, "bond_order": 0.63, "charge": -0.58, "hydrogen_bonds_accepted": 0, "angle_from_the_leaving_atom": 117}, {"atoms": "Si2–O4", "group": "O(Si)", "length_ang": 1.656, "bond_order": 0.68, "charge": -1.02, "hydrogen_bonds_accepted": 0, "angle_from_the_leaving_atom": 103}, {"atoms": "Si2–O10", "group": "OH₂", "length_ang": 2.268, "bond_order": 0.23, "charge": -0.73, "hydrogen_bonds_accepted": 0, "angle_from_the_leaving_atom": 82}]}, {"point": "intermediate 1", "what": "an adduct", "molecules": "Si₃H₆O₄F₂ + H₃O⁺ + 2 H₂O", "free_energy_at_25_C_kJ_per_mol": {"ωB97M-V": 68.3, "PBE0-D3(BJ)": 70.3, "r²SCAN-D4": 63.3, "LC-ωPBE-D3(BJ)": 70.3, "ωB97M-V in C-PCM": 80.2}, "energy_without_thermal_terms_by_ωB97M-V_kJ_per_mol": -5.0, "centre": "Si2", "centre's_charge": 1.98, "centre's_neighbours": [{"atoms": "Si2–O8", "group": "O(Si), which leaves", "length_ang": 1.704, "bond_order": 0.61, "charge": -1.01, "hydrogen_bonds_accepted": 1}, {"atoms": "Si2–F1", "group": "F", "length_ang": 1.619, "bond_order": 0.61, "charge": -0.59, "hydrogen_bonds_accepted": 0, "angle_from_the_leaving_atom": 93}, {"atoms": "Si2–F3", "group": "F", "length_ang": 1.622, "bond_order": 0.61, "charge": -0.59, "hydrogen_bonds_accepted": 0, "angle_from_the_leaving_atom": 94}, {"atoms": "Si2–O4", "group": "O(Si)", "length_ang": 1.632, "bond_order": 0.72, "charge": -1.02, "hydrogen_bonds_accepted": 0, "angle_from_the_leaving_atom": 100}, {"atoms": "Si2–O9", "group": "OH₂", "length_ang": 1.957, "bond_order": 0.37, "charge": -0.68, "hydrogen_bonds_accepted": 0, "angle_from_the_leaving_atom": 174}]}, {"point": "saddle 2", "what": "Between the two ends of its descents, H17 moves from O9 to O8 and H25 moves from O12 to O10.", "unstable_mode_per_cm": "392i", "that_mode_mostly_changes": ["O10–H25", "O12–H25"], "free_energy_at_25_C_kJ_per_mol": {"ωB97M-V": 78.6, "PBE0-D3(BJ)": 76.4, "r²SCAN-D4": 69.7, "LC-ωPBE-D3(BJ)": 75.4, "ωB97M-V in C-PCM": 81.3}, "energy_without_thermal_terms_by_ωB97M-V_kJ_per_mol": 29.5, "centre": "Si2", "centre's_charge": 2.0, "centre's_neighbours": [{"atoms": "Si2–O8", "group": "OH(Si), which leaves", "length_ang": 1.888, "bond_order": 0.42, "charge": -0.85, "hydrogen_bonds_accepted": 0}, {"atoms": "Si2–F1", "group": "F", "length_ang": 1.616, "bond_order": 0.61, "charge": -0.58, "hydrogen_bonds_accepted": 0, "angle_from_the_leaving_atom": 87}, {"atoms": "Si2–F3", "group": "F", "length_ang": 1.613, "bond_order": 0.62, "charge": -0.58, "hydrogen_bonds_accepted": 0, "angle_from_the_leaving_atom": 86}, {"atoms": "Si2–O4", "group": "O(Si)", "length_ang": 1.625, "bond_order": 0.72, "charge": -1.02, "hydrogen_bonds_accepted": 0, "angle_from_the_leaving_atom": 93}, {"atoms": "Si2–O12", "group": "OH₂", "length_ang": 1.77, "bond_order": 0.53, "charge": -0.75, "hydrogen_bonds_accepted": 0, "angle_from_the_leaving_atom": 172}], "other_changing_bonds": [{"atoms": "O8–H17", "length_ang": 1.066, "bond_order": 0.57}, {"atoms": "O9–H17", "length_ang": 1.424, "bond_order": 0.24}, {"atoms": "O10–H25", "length_ang": 1.252, "bond_order": 0.38}, {"atoms": "O12–H25", "length_ang": 1.166, "bond_order": 0.45}]}, {"point": "intermediate 2", "what": "an adduct", "molecules": "Si₃H₆O₄F₂ + H₃O⁺ + 2 H₂O", "free_energy_at_25_C_kJ_per_mol": {"ωB97M-V": 66.3, "PBE0-D3(BJ)": 65.0, "r²SCAN-D4": 61.2, "LC-ωPBE-D3(BJ)": 65.6, "ωB97M-V in C-PCM": 76.9}, "energy_without_thermal_terms_by_ωB97M-V_kJ_per_mol": -0.2, "centre": "Si2", "centre's_charge": 2.0, "centre's_neighbours": [{"atoms": "Si2–O8", "group": "OH(Si), which leaves", "length_ang": 2.036, "bond_order": 0.31, "charge": -0.85, "hydrogen_bonds_accepted": 0}, {"atoms": "Si2–F1", "group": "F", "length_ang": 1.614, "bond_order": 0.62, "charge": -0.58, "hydrogen_bonds_accepted": 0, "angle_from_the_leaving_atom": 83}, {"atoms": "Si2–F3", "group": "F", "length_ang": 1.654, "bond_order": 0.57, "charge": -0.62, "hydrogen_bonds_accepted": 0, "angle_from_the_leaving_atom": 175}, {"atoms": "Si2–O4", "group": "O(Si)", "length_ang": 1.623, "bond_order": 0.72, "charge": -1.02, "hydrogen_bonds_accepted": 0, "angle_from_the_leaving_atom": 88}, {"atoms": "Si2–O9", "group": "OH", "length_ang": 1.659, "bond_order": 0.7, "charge": -0.85, "hydrogen_bonds_accepted": 1, "angle_from_the_leaving_atom": 84}]}, {"point": "saddle 3", "what": "Between the two ends of its descents, Si2–O8 breaks and H19 moves from O11 to O9.", "unstable_mode_per_cm": "106i", "that_mode_mostly_changes": ["Si2–O8"], "free_energy_at_25_C_kJ_per_mol": {"ωB97M-V": 65.7, "PBE0-D3(BJ)": 65.0, "r²SCAN-D4": 60.8, "LC-ωPBE-D3(BJ)": 66.3, "ωB97M-V in C-PCM": 75.0}, "energy_without_thermal_terms_by_ωB97M-V_kJ_per_mol": 0.2, "note": "By ωB97M-V, with the thermal terms, it lies under a neighbouring minimum, and so is no barrier from that side.", "centre": "Si2", "centre's_charge": 2.02, "centre's_neighbours": [{"atoms": "Si2–O8", "group": "OH(Si), which leaves", "length_ang": 2.161, "bond_order": 0.25, "charge": -0.86, "hydrogen_bonds_accepted": 0}, {"atoms": "Si2–F1", "group": "F", "length_ang": 1.641, "bond_order": 0.58, "charge": -0.61, "hydrogen_bonds_accepted": 0, "angle_from_the_leaving_atom": 175}, {"atoms": "Si2–F3", "group": "F", "length_ang": 1.607, "bond_order": 0.63, "charge": -0.58, "hydrogen_bonds_accepted": 0, "angle_from_the_leaving_atom": 80}, {"atoms": "Si2–O4", "group": "O(Si)", "length_ang": 1.614, "bond_order": 0.74, "charge": -1.02, "hydrogen_bonds_accepted": 0, "angle_from_the_leaving_atom": 87}, {"atoms": "Si2–O10", "group": "OH", "length_ang": 1.651, "bond_order": 0.71, "charge": -0.85, "hydrogen_bonds_accepted": 1, "angle_from_the_leaving_atom": 82}], "other_changing_bonds": [{"atoms": "O9–H19", "length_ang": 1.365, "bond_order": 0.29}, {"atoms": "O11–H19", "length_ang": 1.092, "bond_order": 0.54}], "other_imaginary_modes_counted_as_real_per_cm": ["18i"]}, {"point": "the products' complex", "molecules": "Si₃H₆O₄F₂ + H₃O⁺ + 2 H₂O", "energy_without_thermal_terms_by_ωB97M-V_kJ_per_mol": -27.0, "centre": "Si2", "centre's_charge": 2.08, "centre's_neighbours": [{"atoms": "Si2–O8", "group": "OH(Si), which leaves", "length_ang": 4.316, "bond_order": 0, "charge": -0.86, "hydrogen_bonds_accepted": 1}, {"atoms": "Si2–F1", "group": "F", "length_ang": 1.594, "bond_order": 0.65, "charge": -0.57, "hydrogen_bonds_accepted": 0}, {"atoms": "Si2–F3", "group": "F", "length_ang": 1.598, "bond_order": 0.64, "charge": -0.57, "hydrogen_bonds_accepted": 0}, {"atoms": "Si2–O4", "group": "O(Si)", "length_ang": 1.593, "bond_order": 0.76, "charge": -1.02, "hydrogen_bonds_accepted": 0}, {"atoms": "Si2–O11", "group": "OH", "length_ang": 1.606, "bond_order": 0.79, "charge": -0.9, "hydrogen_bonds_accepted": 1}], "imaginary_modes_counted_as_real_per_cm": ["28i"]}], "barrier": {"range_over_the_methods_kJ_per_mol": 11.6, "that_range_as_percent_of_ωB97M-V's_barrier": 15, "by_ωB97M-V_it_runs": "from the separate reactants to saddle 2", "its_parts_by_ωB97M-V_kJ_per_mol": {"energy_in_a_vacuum": -6.8, "the_continuum": 36.3, "zero_point_energy": -4.0, "thermal_enthalpy": -0.8, "minus_T_times_entropy": 53.8}}, "rates": [{"celsius": 25, "barrier_by_ωB97M-V_kJ_per_mol": 78.6, "log10_of_the_rate_per_second_with_1_mol_per_L_of_etchant": {"ωB97M-V": -1.0, "PBE0-D3(BJ)": -0.6, "r²SCAN-D4": 0.6, "LC-ωPBE-D3(BJ)": -0.4, "ωB97M-V in C-PCM": -1.5}, "log10_of_the_dilute_rate_constant_from_the_separate_reactants_by_ωB97M-V_L_per_mol_s": -1.0}, {"celsius": 80, "barrier_by_ωB97M-V_kJ_per_mol": 88.8, "log10_of_the_rate_per_second_with_1_mol_per_L_of_etchant": {"ωB97M-V": -0.3, "PBE0-D3(BJ)": 0.1, "r²SCAN-D4": 1.0, "LC-ωPBE-D3(BJ)": 0.2, "ωB97M-V in C-PCM": -0.7}}, {"celsius": 160, "barrier_by_ωB97M-V_kJ_per_mol": 103.6, "log10_of_the_rate_per_second_with_1_mol_per_L_of_etchant": {"ωB97M-V": 0.5, "PBE0-D3(BJ)": 0.7, "r²SCAN-D4": 1.5, "LC-ωPBE-D3(BJ)": 0.8, "ωB97M-V in C-PCM": 0.0}}], "another_path": {"mechanism": "associative: the centre takes a new group, and the bond breaks afterwards", "points": ["the reactants' complex", "saddle 1", "intermediate 1", {"point": "saddle 4", "what": "Between the two ends of its descents, H24 moves from O10 to O8.", "unstable_mode_per_cm": "388i", "that_mode_mostly_changes": ["O10–H24", "O8–H24"], "free_energy_at_25_C_kJ_per_mol": {"ωB97M-V": 78.6, "PBE0-D3(BJ)": 75.1, "r²SCAN-D4": 67.9, "LC-ωPBE-D3(BJ)": 74.9, "ωB97M-V in C-PCM": 89.9}, "energy_without_thermal_terms_by_ωB97M-V_kJ_per_mol": 19.7, "centre": "Si2", "centre's_charge": 2.0, "centre's_neighbours": [{"atoms": "Si2–O8", "group": "OH(Si), which leaves", "length_ang": 1.858, "bond_order": 0.44, "charge": -0.9, "hydrogen_bonds_accepted": 0}, {"atoms": "Si2–F1", "group": "F", "length_ang": 1.662, "bond_order": 0.55, "charge": -0.63, "hydrogen_bonds_accepted": 0, "angle_from_the_leaving_atom": 173}, {"atoms": "Si2–F3", "group": "F", "length_ang": 1.621, "bond_order": 0.62, "charge": -0.58, "hydrogen_bonds_accepted": 0, "angle_from_the_leaving_atom": 87}, {"atoms": "Si2–O4", "group": "O(Si)", "length_ang": 1.631, "bond_order": 0.72, "charge": -1.02, "hydrogen_bonds_accepted": 0, "angle_from_the_leaving_atom": 93}, {"atoms": "Si2–O12", "group": "OH₂", "length_ang": 1.714, "bond_order": 0.58, "charge": -0.72, "hydrogen_bonds_accepted": 0, "angle_from_the_leaving_atom": 86}], "other_changing_bonds": [{"atoms": "O8–H24", "length_ang": 1.162, "bond_order": 0.46}, {"atoms": "O10–H24", "length_ang": 1.264, "bond_order": 0.36}]}, {"point": "intermediate 3", "what": "an adduct", "molecules": "Si₃H₇O₄F₂⁺ + 3 H₂O", "free_energy_at_25_C_kJ_per_mol": {"ωB97M-V": 78.4, "PBE0-D3(BJ)": 76.4, "r²SCAN-D4": 70.1, "LC-ωPBE-D3(BJ)": 76.0, "ωB97M-V in C-PCM": 86.9}, "energy_without_thermal_terms_by_ωB97M-V_kJ_per_mol": 17.9, "centre": "Si2", "centre's_charge": 2.01, "centre's_neighbours": [{"atoms": "Si2–O8", "group": "OH(Si), which leaves", "length_ang": 1.914, "bond_order": 0.39, "charge": -0.87, "hydrogen_bonds_accepted": 0}, {"atoms": "Si2–F1", "group": "F", "length_ang": 1.654, "bond_order": 0.56, "charge": -0.62, "hydrogen_bonds_accepted": 0, "angle_from_the_leaving_atom": 174}, {"atoms": "Si2–F3", "group": "F", "length_ang": 1.615, "bond_order": 0.62, "charge": -0.58, "hydrogen_bonds_accepted": 0, "angle_from_the_leaving_atom": 85}, {"atoms": "Si2–O4", "group": "O(Si)", "length_ang": 1.624, "bond_order": 0.73, "charge": -1.01, "hydrogen_bonds_accepted": 0, "angle_from_the_leaving_atom": 91}, {"atoms": "Si2–O12", "group": "OH₂", "length_ang": 1.701, "bond_order": 0.6, "charge": -0.73, "hydrogen_bonds_accepted": 0, "angle_from_the_leaving_atom": 85}]}, {"point": "saddle 5", "what": "Between the two ends of its descents, Si2–O8 breaks and H19 moves from O9 to O12.", "unstable_mode_per_cm": "102i", "that_mode_mostly_changes": ["Si2–O8"], "free_energy_at_25_C_kJ_per_mol": {"ωB97M-V": 81.8, "PBE0-D3(BJ)": 82.3, "r²SCAN-D4": 75.4, "LC-ωPBE-D3(BJ)": 82.7, "ωB97M-V in C-PCM": 92.7}, "energy_without_thermal_terms_by_ωB97M-V_kJ_per_mol": 20.9, "centre": "Si2", "centre's_charge": 2.01, "centre's_neighbours": [{"atoms": "Si2–O8", "group": "OH(Si), which leaves", "length_ang": 2.125, "bond_order": 0.28, "charge": -0.87, "hydrogen_bonds_accepted": 0}, {"atoms": "Si2–F1", "group": "F", "length_ang": 1.641, "bond_order": 0.57, "charge": -0.61, "hydrogen_bonds_accepted": 0, "angle_from_the_leaving_atom": 175}, {"atoms": "Si2–F3", "group": "F", "length_ang": 1.609, "bond_order": 0.63, "charge": -0.58, "hydrogen_bonds_accepted": 0, "angle_from_the_leaving_atom": 81}, {"atoms": "Si2–O4", "group": "O(Si)", "length_ang": 1.615, "bond_order": 0.74, "charge": -1.01, "hydrogen_bonds_accepted": 0, "angle_from_the_leaving_atom": 87}, {"atoms": "Si2–O9", "group": "OH", "length_ang": 1.652, "bond_order": 0.69, "charge": -0.82, "hydrogen_bonds_accepted": 1, "angle_from_the_leaving_atom": 85}], "other_changing_bonds": [{"atoms": "O9–H19", "length_ang": 1.327, "bond_order": 0.3}, {"atoms": "O12–H19", "length_ang": 1.11, "bond_order": 0.52}]}, "the products' complex"], "barrier_at_25_C_kJ_per_mol": {"ωB97M-V": 81.8, "PBE0-D3(BJ)": 82.3, "r²SCAN-D4": 75.4, "LC-ωPBE-D3(BJ)": 82.7, "ωB97M-V in C-PCM": 92.7}}, "net_reaction": {"about": "That bond's reaction with the neutral reagent, between separate molecules in the continuum with no explicit water, each at 1 mol/L but for water, which is pure. Against eight measured equilibria, ωB97M-V's net reactions are 28 kJ/mol (109%) too favourable for the four in which HF replaces a borate's OH, and 6 (47%) off on average for the rest.", "smiles": "F[Si]1(F)O[SiH2]O[SiH2]O1 + O >> O[SiH2]O[SiH2]O[Si](O)(F)F", "free_energy_at_25_C_kJ_per_mol": {"ωB97M-V": 3.9, "PBE0-D3(BJ)": -0.2, "r²SCAN-D4": -1.8, "LC-ωPBE-D3(BJ)": 4.6, "CCSD(T)": 5.9, "ωB97M-V in C-PCM": 2.7}, "energy_without_thermal_terms_by_ωB97M-V_kJ_per_mol": -21.5}, "other_saddles_or_held_points": {"about": "These are the structures' own B3LYP-D4 energies, with no thermal terms, above the reactants' complex. None is on the paths above.", "list": [{"between": ["intermediate 2", "an adduct"], "is_a_saddle": true, "energy_kJ_per_mol": 31.1, "changing_bonds_ang": ["O–H 1.18", "O–H 1.24"]}, {"between": ["intermediate 1", "an adduct"], "is_a_saddle": true, "energy_kJ_per_mol": 42.6, "changing_bonds_ang": ["Si–O 1.73", "Si–O 1.80", "O–H 1.07", "O–H 1.42"]}, {"between": ["the products' complex", "intermediate 1"], "is_a_saddle": true, "energy_kJ_per_mol": 49.0, "changing_bonds_ang": ["Si–O 1.85", "O–H 1.25", "O–H 1.19", "O–H 1.42", "O–H 1.07"]}]}, "starts_in_the_search": 10690, "series": ["SiF₂ in a ring of O and SiH₂, in which what changes is the ring's size", "SiF₂–O in the ring SiF₂O(SiH₂O)₂ with each etchant"], "structures_ang": {"the separate cluster": ["F -2.806 -0.756 0.411", "Si -1.591 0.265 0.480", "F -2.207 1.591 1.102", "O -0.420 -0.311 1.424", "Si 1.194 -0.640 1.142", "O 1.447 -0.240 -0.437", "Si 0.514 0.356 -1.658", "O -1.006 0.550 -0.993", "H 2.010 0.212 2.021", "H 1.424 -2.079 1.348", "H 0.427 -0.621 -2.755", "H 1.014 1.671 -2.086"], "the reactants' complex": ["F -1.596 0.446 -1.011", "Si -1.746 -0.840 -0.092", "F -3.294 -0.884 0.269", "O -0.877 -0.689 1.264", "Si 0.350 -1.642 1.898", "O 0.506 -2.919 0.873", "Si -0.157 -3.336 -0.577", "O -1.325 -2.179 -0.878", "O 1.155 2.078 -0.219", "O -0.371 2.150 1.845", "O 1.330 -0.393 -0.989", "O -0.059 3.303 -2.132", "H 1.585 -0.847 1.947", "H -0.081 -2.115 3.223", "H 0.850 -3.305 -1.647", "H -0.824 -4.642 -0.459", "H -0.703 1.237 1.927", "H 1.240 1.105 -0.510", "H 0.668 2.583 -0.964", "H 0.569 2.114 0.623", "H 0.090 2.333 2.679", "H 1.177 -0.436 -1.947", "H 2.226 -0.748 -0.867", "H -1.004 3.434 -1.949", "H 0.290 4.192 -2.307"], "saddle 1": ["F -1.012 1.407 -1.087", "Si -1.546 0.741 0.271", "F -2.705 1.578 0.999", "O -2.462 -0.483 -0.365", "Si -2.457 -2.121 -0.292", "O -1.278 -2.549 0.787", "Si -0.190 -1.626 1.609", "O -0.501 -0.045 1.235", "O 2.037 2.494 -0.291", "O -0.401 2.550 1.020", "O 0.499 -1.197 -1.620", "O 2.535 0.029 -0.801", "H -3.759 -2.594 0.216", "H -2.161 -2.701 -1.614", "H -0.389 -1.809 3.059", "H 1.185 -1.961 1.201", "H 2.801 -0.395 0.035", "H 2.778 2.899 0.192", "H 1.953 3.012 -1.110", "H 0.504 2.571 0.629", "H -0.267 2.537 1.981", "H 0.103 -0.783 -2.405", "H 0.728 -2.100 -1.896", "H 2.324 1.016 -0.598", "H 1.681 -0.467 -1.157"], "intermediate 1": ["F -0.208 0.739 -1.262", "Si -0.740 -0.016 0.068", "F 0.124 -1.293 0.572", "O -2.273 0.155 0.600", "Si -3.101 0.974 1.768", "O -1.992 1.866 2.597", "Si -0.359 2.016 2.391", "O 0.051 1.070 1.116", "O -1.486 -1.252 -1.253", "O 0.735 -2.150 -2.454", "O 2.781 -0.636 -1.808", "O 2.692 0.708 0.282", "H -4.083 1.865 1.125", "H -3.741 0.003 2.674", "H -0.033 3.426 2.098", "H 0.328 1.549 3.612", "H 3.167 0.247 0.992", "H 0.678 -2.166 -3.425", "H -2.055 -1.956 -0.898", "H 0.933 -3.068 -2.199", "H -0.760 -1.692 -1.780", "H 1.963 -1.203 -2.014", "H 2.897 -0.009 -2.545", "H 2.688 -0.076 -0.899", "H 1.794 0.900 0.643"], "saddle 2": ["F -0.734 1.374 0.029", "Si 0.701 0.657 0.220", "F 2.104 1.377 -0.116", "O 0.684 -0.910 0.653", "Si 0.365 -2.424 0.090", "O -0.297 -2.216 -1.410", "Si -0.358 -0.906 -2.389", "O 0.633 0.237 -1.620", "O 2.144 1.436 -3.191", "O -1.130 0.888 3.324", "O -2.642 -0.650 1.810", "O 0.759 1.293 1.871", "H -0.615 -3.082 0.968", "H 1.626 -3.179 -0.018", "H 0.246 -1.167 -3.704", "H -1.735 -0.393 -2.457", "H 1.304 0.774 -2.250", "H 3.080 1.217 -3.045", "H 2.087 2.402 -3.093", "H -1.777 0.325 2.795", "H -1.587 1.723 3.523", "H -3.541 -0.840 2.122", "H -2.762 -0.233 0.941", "H 1.589 1.182 2.362", "H -0.144 1.114 2.588"], "intermediate 2": ["F -0.525 1.400 2.152", "Si 0.000 -0.121 2.026", "F 0.567 -0.174 3.578", "O -1.080 -1.322 2.190", "Si -2.260 -2.244 1.522", "O -2.151 -2.030 -0.113", "Si -1.242 -1.007 -1.009", "O -0.627 0.104 0.102", "O 1.475 -0.393 1.319", "O 2.538 -0.298 -1.035", "O 1.512 1.427 -2.468", "O -0.381 2.522 -0.835", "H -3.578 -1.782 1.992", "H -2.010 -3.659 1.845", "H -2.057 -0.256 -1.978", "H -0.133 -1.747 -1.635", "H -0.089 3.186 -0.188", "H 2.089 0.466 -1.660", "H 2.202 -0.542 1.947", "H 2.392 -1.164 -1.457", "H 2.078 -0.321 -0.127", "H 0.852 1.938 -1.938", "H 2.169 2.071 -2.780", "H -1.193 2.881 -1.231", "H -0.550 1.064 -0.217"], "saddle 3": ["F -3.386 0.260 1.409", "Si -2.025 0.106 0.505", "F -2.095 -1.495 0.385", "O -2.494 0.971 -0.775", "Si -2.165 1.660 -2.229", "O -0.543 1.507 -2.477", "Si 0.632 0.673 -1.696", "O -0.188 -0.259 -0.573", "O 2.829 -1.023 1.184", "O -0.976 0.746 1.607", "O 1.581 0.923 2.018", "O 0.916 -2.573 0.037", "H -2.514 3.090 -2.173", "H -2.901 0.940 -3.283", "H 1.530 1.624 -1.016", "H 1.353 -0.228 -2.613", "H 0.594 0.830 1.806", "H 2.196 -1.679 0.794", "H 2.130 0.054 1.648", "H -1.395 1.073 2.422", "H 0.392 -3.138 0.629", "H 1.147 -3.132 -0.724", "H 1.906 1.715 1.553", "H 3.285 -1.481 1.909", "H 0.191 -1.163 -0.349"], "the products' complex": ["F 1.987 1.965 2.490", "Si 1.943 0.952 1.260", "F 3.468 0.599 0.938", "O 1.298 1.690 0.004", "Si 1.106 2.154 -1.563", "O 0.528 0.894 -2.424", "Si -0.621 -0.253 -2.649", "O -1.041 -0.952 -1.209", "O -2.655 -0.014 0.544", "O -1.443 -0.098 2.709", "O 1.152 -0.348 1.776", "O 0.733 -2.406 0.179", "H 0.140 3.267 -1.568", "H 2.420 2.526 -2.116", "H -1.857 0.367 -3.161", "H -0.054 -1.268 -3.556", "H -3.442 -0.586 0.595", "H -2.030 -0.400 -0.172", "H -2.151 -0.040 1.490", "H -0.486 -0.178 2.483", "H -1.529 0.733 3.204", "H 1.033 -1.156 1.193", "H -0.391 -1.542 -0.737", "H 1.512 -2.704 -0.321", "H 0.379 -3.202 0.611"], "saddle 4": ["F -0.103 1.730 -2.183", "Si -0.510 0.492 -1.152", "F -0.508 -0.594 -2.356", "O -1.904 1.198 -0.686", "Si -3.289 1.030 0.176", "O -3.024 -0.243 1.196", "Si -1.686 -1.167 1.387", "O -0.754 -0.945 0.000", "O 2.226 -0.898 1.187", "O 0.860 -2.723 -0.304", "O 2.610 2.576 -0.772", "O 0.963 0.759 -0.319", "H -3.523 2.256 0.959", "H -4.412 0.713 -0.724", "H -0.921 -0.713 2.562", "H -2.035 -2.596 1.451", "H 3.176 -0.695 1.213", "H 1.413 0.111 0.335", "H 1.942 -0.946 2.116", "H 1.137 -2.867 -1.225", "H 1.617 -2.296 0.165", "H 2.863 2.640 -1.709", "H 2.259 3.452 -0.543", "H -0.020 -1.820 -0.217", "H 1.625 1.546 -0.559"], "intermediate 3": ["F -0.113 1.754 -2.211", "Si -0.502 0.522 -1.179", "F -0.513 -0.581 -2.360", "O -1.890 1.198 -0.675", "Si -3.260 1.047 0.214", "O -2.999 -0.244 1.212", "Si -1.703 -1.224 1.382", "O -0.755 -0.964 0.000", "O 2.180 -0.828 1.227", "O 0.919 -2.775 -0.324", "O 2.617 2.552 -0.801", "O 0.962 0.760 -0.346", "H -3.452 2.266 1.018", "H -4.404 0.761 -0.669", "H -0.923 -0.846 2.573", "H -2.095 -2.642 1.373", "H 3.115 -0.578 1.309", "H 1.400 0.120 0.336", "H 1.840 -0.871 2.136", "H 1.216 -2.920 -1.237", "H 1.661 -2.331 0.140", "H 2.876 2.602 -1.737", "H 2.269 3.434 -0.586", "H -0.079 -1.760 -0.214", "H 1.636 1.547 -0.585"], "saddle 5": ["F 1.343 2.446 0.963", "Si 0.691 1.317 -0.034", "F 1.997 1.165 -0.961", "O -0.535 2.210 -0.589", "Si -1.867 2.385 -1.531", "O -2.221 0.892 -2.131", "Si -1.466 -0.558 -2.049", "O 0.002 -0.237 -1.309", "O 0.480 0.209 1.173", "O 1.579 -2.260 -1.215", "O -0.013 -2.367 1.059", "O 0.967 0.536 3.538", "H -1.562 3.305 -2.640", "H -2.988 2.857 -0.699", "H -1.212 -1.095 -3.399", "H -2.257 -1.489 -1.221", "H 0.694 -0.992 -1.341", "H 0.214 -0.752 1.046", "H 0.757 0.422 2.453", "H 2.519 -2.063 -1.077", "H 1.233 -2.540 -0.340", "H 0.166 -2.764 1.927", "H -0.908 -2.661 0.822", "H 0.471 1.302 3.887", "H 1.915 0.730 3.668"]}, "run_times": ["search by a learned potential (OrbMol-v2) plus a model of solvation (25 atoms): 820 s on 32 vCPUs (AMD EPYC).", "convergence of saddles, with the descents to their ends, by B3LYP-D4 in C-PCM water, in PySCF, 9 runs (25 atoms): 370 to 1,867 s each on 8 vCPUs (AMD EPYC, Intel Xeon).", "relaxation of the lowest candidates by B3LYP-D4 in C-PCM water, in PySCF, 6 runs (15 to 25 atoms): 292 to 631 s each on 8 vCPUs (AMD EPYC, Intel Xeon).", "vibrations by B3LYP-D4 in C-PCM water, in PySCF, 12 runs (12 to 25 atoms): 109 to 1,059 s each on 16 vCPUs (AMD EPYC, Intel Xeon).", "def2-TZVPD single points in PySCF, in four functionals in SMD water, and in ωB97M-V also in C-PCM and a vacuum, 18 runs (3 to 25 atoms): 18 to 1,676 s each on 4 vCPUs (AMD EPYC, Intel Xeon).", "search by a learned potential (OrbMol-v2) plus a model of solvation, 3 runs (12 to 15 atoms): 17 to 310 s each on 16 vCPUs (AMD EPYC).", "relaxation of the lowest candidates by B3LYP-D4 in C-PCM water, in PySCF, 3 runs (3 to 13 atoms): 17 to 107 s each on 4 vCPUs (AMD EPYC).", "vibrations by B3LYP-D4 in C-PCM water, in PySCF, 2 runs (3 to 13 atoms): 7 to 149 s each on 4 vCPUs (AMD EPYC, Intel Xeon).", "search by a learned potential (OrbMol-v2) plus a model of solvation (3 atoms): 10 s on 4 vCPUs (AMD EPYC)."]}